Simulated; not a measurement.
{"formula": "Hf2CrIr", "space_group": "Fm-3m", "property": "Mössbauer parameters", "of": {"nucleus": "193Ir"}, "method": {"name": "r²SCAN", "program": "dft", "known_error": "In our tests its isomer shifts missed 7 measured ones by 0.12 mm/s on average, of a range of 2.5, but none was in an alloy."}, "notes": ["The parameters are for atoms at rest. They are calculated with harder PAW data than usual. Velocities are for the γ ray of 73 keV.", "The hyperfine field rests on the calculated magnetic order, leaves out its orbital and dipolar parts, which can be as large, and isn't given as a value. It has hardly been tested at this nucleus, and may be several times off.", "The isomer shift is against Ir metal, from the density at the nucleus by a straight line that is fitted to the measured shifts of 7 sites. So few sites make the known error itself unsure, and five of them are complex ions, which we calculated in salts of our own choice.", "The values leave out spin–orbit coupling.", "The remaining notes are on the crystal's structure and ground state.", "r²SCAN puts the magnetic metals Cr, Fe and Co too low in energy beside many of their compounds, so one that has been made can seem unstable, most of all where that element is among its competing phases.", "r²SCAN can give a metal moments that are too large, or that the real one lacks, and can choose the wrong order."], "structure": {"cell": {"a": 6.461}, "sites": [["Hf", "8c", 0.25, 0.25, 0.25], ["Cr", "4a", 0, 0, 0], ["Ir", "4b", 0.5, 0.5, 0.5]], "relaxed_in": "r²SCAN", "starting_structure": "a calculated one from the Alexandria database"}, "values": {"sites": {"Ir": {"isomer_shift_mm_per_s": 1.59, "quadrupole_splitting_mm_per_s": 0, "contact_hyperfine_field_T": null}}}, "ground_state": {"method": "r²SCAN", "program": "dft", "energy_above_hull_meV_per_atom": 132, "magnetic_order": "ferromagnetic"}, "notes_on_the_results": {"notes": ["At Ir the calculation gives a contact hyperfine field of −3.5 T, counted as positive along the crystal's net spin moment.", "By Löwdin's projections, Ir's d orbitals hold 7.86 electrons. These counts move charge from anions to cations, so they compare only between sites with like neighbours, and to about 0.03 electron."]}, "run_times": {"this_property": ["r²SCAN single point with electric field gradients (4 atoms, 25×25×25 k-mesh, spin-polarised, 800 eV cutoff): 2.5 min on 16 vCPUs (Intel Xeon).", "r²SCAN single point with electric field gradients (4 atoms, 18×18×18 k-mesh, spin-polarised, 800 eV cutoff): 4.0 min on 4 vCPUs (Intel Xeon).", "r²SCAN single point (4 atoms, 15×15×15 k-mesh, spin-polarised): 66 s on 4 vCPUs (Intel Xeon).", "Together these used 60 vCPU-minutes."]}}